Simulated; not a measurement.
{"series": "A free film of a compound in the phase α (corundum, R-3c) with (0001) faces, 4 layers of cations thick, at its crystal's own lattice, bare", "what_changes": "the compound", "about": "These values are gathered from the members' own records, and the series may have further members that aren't given here. A pair of members is compared in the methods that have both. The methods disagree on it if two put it in opposite orders, each by more than any stated margin, and it's otherwise too close to tell if one is within that margin. Signs are counted likewise. A percentage is null where the mean size is within the margin. Agreement between methods doesn't show that they're right.", "quantities": [{"quantity": "the mean surface energy of its two faces, in J/m²", "methods_and_checks": ["Single points, in VASP unless another code is named, on r²SCAN+rVV10 structures that the learned potential PET-MAD searched, at 0 K with static nuclei. One-shot HSE06 is HSE06's energy and levels on r²SCAN+rVV10's orbitals, without self-consistency. r²SCAN+rVV10's bare surface energies, as means over Wulff shapes, against 17 measured on oxides, nearly all by calorimetry on powders: 28% off on average (our mark is 25%), and 7 are too large in size; the changes between them are 79% off (mark 50%), and 37 of 49 go the right way. This missed our marks. The measurements disagree too: monoclinic ZrO2 has 3.45 J/m² by its heat of solution (Radha et al., 2009), and 1.93 by that of adsorbing water (Drazin and Castro, 2015). r²SCAN+rVV10's shifts of the outer atoms, against 18 from diffraction on TiO2, Al2O3, MgO and ZnO: 64% off on average (our mark is 40%), and 12 are too large in size; 16 of 18 have the right sign. This missed our marks. A search with twice the effort, from another seed, found a lower form, by over 0.02 J/m², in 0 of 40 bare films that keep their phase. The largest gain was 0.00 J/m², or 0% of their mean surface energy. The records give the forms so found, but a film with no such start may have missed as much."], "members": [{"member": "Al2O3", "r²SCAN+rVV10": 2.149, "r²SCAN": 1.922, "PBEsol": 1.857, "LDA": 2.03, "one-shot HSE06": 1.749, "HSE06": 1.745}, {"member": "Ga2O3", "r²SCAN+rVV10": 1.5, "r²SCAN": 1.264, "PBEsol": 1.111, "LDA": 1.296, "one-shot HSE06": 1.068, "HSE06": 1.067}], "agreement": {"margin": 0.02, "all methods": {"on_each_member's_sign": {"agree": 2, "disagree": 0}, "on_each_pair's_order": {"agree": 1, "disagree": 0}}, "r²SCAN against r²SCAN+rVV10": {"on_each_member's_sign": {"agree": 2, "disagree": 0}, "on_each_pair's_order": {"agree": 1, "disagree": 0}, "mean_difference": -0.232, "mean_absolute_difference_as_percent_of_the_mean_size": 12.7, "mean_absolute_difference_in_changes_between_members_as_percent_of_their_mean_size": 1.4}, "PBEsol against r²SCAN+rVV10": {"on_each_member's_sign": {"agree": 2, "disagree": 0}, "on_each_pair's_order": {"agree": 1, "disagree": 0}, "mean_difference": -0.341, "mean_absolute_difference_as_percent_of_the_mean_size": 18.7, "mean_absolute_difference_in_changes_between_members_as_percent_of_their_mean_size": 14.9}, "LDA against r²SCAN+rVV10": {"on_each_member's_sign": {"agree": 2, "disagree": 0}, "on_each_pair's_order": {"agree": 1, "disagree": 0}, "mean_difference": -0.162, "mean_absolute_difference_as_percent_of_the_mean_size": 8.9, "mean_absolute_difference_in_changes_between_members_as_percent_of_their_mean_size": 13.1}, "one-shot HSE06 against r²SCAN+rVV10": {"on_each_member's_sign": {"agree": 2, "disagree": 0}, "on_each_pair's_order": {"agree": 1, "disagree": 0}, "mean_difference": -0.416, "mean_absolute_difference_as_percent_of_the_mean_size": 22.8, "mean_absolute_difference_in_changes_between_members_as_percent_of_their_mean_size": 4.9}, "HSE06 against r²SCAN+rVV10": {"on_each_member's_sign": {"agree": 2, "disagree": 0}, "on_each_pair's_order": {"agree": 1, "disagree": 0}, "mean_difference": -0.418, "mean_absolute_difference_as_percent_of_the_mean_size": 22.9, "mean_absolute_difference_in_changes_between_members_as_percent_of_their_mean_size": 4.5}}}, {"quantity": "the film's energy over the compound's usual crystal, in meV per cation", "methods_and_checks": ["Single points, in VASP unless another code is named, on r²SCAN+rVV10 structures that the learned potential PET-MAD searched, at 0 K with static nuclei. One-shot HSE06 is HSE06's energy and levels on r²SCAN+rVV10's orbitals, without self-consistency. r²SCAN+rVV10's bare surface energies, as means over Wulff shapes, against 17 measured on oxides, nearly all by calorimetry on powders: 28% off on average (our mark is 25%), and 7 are too large in size; the changes between them are 79% off (mark 50%), and 37 of 49 go the right way. This missed our marks. The measurements disagree too: monoclinic ZrO2 has 3.45 J/m² by its heat of solution (Radha et al., 2009), and 1.93 by that of adsorbing water (Drazin and Castro, 2015). r²SCAN+rVV10's shifts of the outer atoms, against 18 from diffraction on TiO2, Al2O3, MgO and ZnO: 64% off on average (our mark is 40%), and 12 are too large in size; 16 of 18 have the right sign. This missed our marks. A search with twice the effort, from another seed, found a lower form, by over 0.02 J/m², in 0 of 40 bare films that keep their phase. The largest gain was 0.00 J/m², or 0% of their mean surface energy. The records give the forms so found, but a film with no such start may have missed as much."], "members": [{"member": "Al2O3", "r²SCAN+rVV10": 655.2, "r²SCAN": 586.0, "PBEsol": 566.1, "LDA": 618.8, "one-shot HSE06": 533.2, "HSE06": 532.0}, {"member": "Ga2O3", "r²SCAN+rVV10": 503.6, "r²SCAN": 453.9, "PBEsol": 398.6, "LDA": 430.0, "one-shot HSE06": 432.0, "HSE06": 432.3}], "agreement": {"margin": 3.0, "all methods": {"on_each_member's_sign": {"agree": 2, "disagree": 0}, "on_each_pair's_order": {"agree": 1, "disagree": 0}}, "r²SCAN against r²SCAN+rVV10": {"on_each_member's_sign": {"agree": 2, "disagree": 0}, "on_each_pair's_order": {"agree": 1, "disagree": 0}, "mean_difference": -59.5, "mean_absolute_difference_as_percent_of_the_mean_size": 10.3, "mean_absolute_difference_in_changes_between_members_as_percent_of_their_mean_size": 12.9}, "PBEsol against r²SCAN+rVV10": {"on_each_member's_sign": {"agree": 2, "disagree": 0}, "on_each_pair's_order": {"agree": 1, "disagree": 0}, "mean_difference": -97.1, "mean_absolute_difference_as_percent_of_the_mean_size": 16.8, "mean_absolute_difference_in_changes_between_members_as_percent_of_their_mean_size": 10.5}, "LDA against r²SCAN+rVV10": {"on_each_member's_sign": {"agree": 2, "disagree": 0}, "on_each_pair's_order": {"agree": 1, "disagree": 0}, "mean_difference": -55.0, "mean_absolute_difference_as_percent_of_the_mean_size": 9.5, "mean_absolute_difference_in_changes_between_members_as_percent_of_their_mean_size": 24.5}, "one-shot HSE06 against r²SCAN+rVV10": {"on_each_member's_sign": {"agree": 2, "disagree": 0}, "on_each_pair's_order": {"agree": 1, "disagree": 0}, "mean_difference": -96.8, "mean_absolute_difference_as_percent_of_the_mean_size": 16.7, "mean_absolute_difference_in_changes_between_members_as_percent_of_their_mean_size": 33.2}, "HSE06 against r²SCAN+rVV10": {"on_each_member's_sign": {"agree": 2, "disagree": 0}, "on_each_pair's_order": {"agree": 1, "disagree": 0}, "mean_difference": -97.3, "mean_absolute_difference_as_percent_of_the_mean_size": 16.8, "mean_absolute_difference_in_changes_between_members_as_percent_of_their_mean_size": 34.2}}}, {"quantity": "the film's gap, in eV", "methods_and_checks": ["Single points, in VASP unless another code is named, on r²SCAN+rVV10 structures that the learned potential PET-MAD searched, at 0 K with static nuclei. One-shot HSE06 is HSE06's energy and levels on r²SCAN+rVV10's orbitals, without self-consistency. The crystals' ionisation energies in HSE06, one-shot or self-consistent, against 9 from photoemission on oxides and GaN: 7% off on average (our mark is 10%), and 3 are too large in size; the changes between them are 71% off (mark 50%), and 24 of 27 go the right way. This missed our marks. A search with twice the effort, from another seed, found a lower form, by over 0.02 J/m², in 0 of 40 bare films that keep their phase. The largest gain was 0.00 J/m², or 0% of their mean surface energy. The records give the forms so found, but a film with no such start may have missed as much. One-shot gaps are wider than self-consistent ones by 10% in TiO2, 32% in CeO2, and within 5% of them in our other compounds that had both."], "members": [{"member": "Al2O3", "r²SCAN+rVV10": 5.36, "one-shot HSE06": 6.23, "HSE06": 6.18}, {"member": "Ga2O3", "r²SCAN+rVV10": 3.58, "one-shot HSE06": 4.69, "HSE06": 4.7}], "agreement": {"margin": 0.05, "all methods": {"on_each_member's_sign": {"agree": 2, "disagree": 0}, "on_each_pair's_order": {"agree": 1, "disagree": 0}}, "one-shot HSE06 against r²SCAN+rVV10": {"on_each_member's_sign": {"agree": 2, "disagree": 0}, "on_each_pair's_order": {"agree": 1, "disagree": 0}, "mean_difference": 0.99, "mean_absolute_difference_as_percent_of_the_mean_size": 22.1, "mean_absolute_difference_in_changes_between_members_as_percent_of_their_mean_size": 13.5}, "HSE06 against r²SCAN+rVV10": {"on_each_member's_sign": {"agree": 2, "disagree": 0}, "on_each_pair's_order": {"agree": 1, "disagree": 0}, "mean_difference": 0.97, "mean_absolute_difference_as_percent_of_the_mean_size": 21.7, "mean_absolute_difference_in_changes_between_members_as_percent_of_their_mean_size": 16.9}}}, {"quantity": "the crystal's ionisation energy through the film's faces, as their mean, in eV", "methods_and_checks": ["Single points, in VASP unless another code is named, on r²SCAN+rVV10 structures that the learned potential PET-MAD searched, at 0 K with static nuclei. One-shot HSE06 is HSE06's energy and levels on r²SCAN+rVV10's orbitals, without self-consistency. The crystals' ionisation energies in HSE06, one-shot or self-consistent, against 9 from photoemission on oxides and GaN: 7% off on average (our mark is 10%), and 3 are too large in size; the changes between them are 71% off (mark 50%), and 24 of 27 go the right way. This missed our marks. A search with twice the effort, from another seed, found a lower form, by over 0.02 J/m², in 0 of 40 bare films that keep their phase. The largest gain was 0.00 J/m², or 0% of their mean surface energy. The records give the forms so found, but a film with no such start may have missed as much. One-shot gaps are wider than self-consistent ones by 10% in TiO2, 32% in CeO2, and within 5% of them in our other compounds that had both."], "members": [{"member": "Al2O3", "r²SCAN+rVV10": 6.65, "one-shot HSE06": 7.46, "HSE06": 7.34}, {"member": "Ga2O3", "r²SCAN+rVV10": 7.11, "one-shot HSE06": 7.89, "HSE06": 7.79}], "agreement": {"margin": 0.05, "all methods": {"on_each_member's_sign": {"agree": 2, "disagree": 0}, "on_each_pair's_order": {"agree": 1, "disagree": 0}}, "one-shot HSE06 against r²SCAN+rVV10": {"on_each_member's_sign": {"agree": 2, "disagree": 0}, "on_each_pair's_order": {"agree": 1, "disagree": 0}, "mean_difference": 0.795, "mean_absolute_difference_as_percent_of_the_mean_size": 11.6, "mean_absolute_difference_in_changes_between_members_as_percent_of_their_mean_size": 6.5}, "HSE06 against r²SCAN+rVV10": {"on_each_member's_sign": {"agree": 2, "disagree": 0}, "on_each_pair's_order": {"agree": 1, "disagree": 0}, "mean_difference": 0.685, "mean_absolute_difference_as_percent_of_the_mean_size": 10.0, "mean_absolute_difference_in_changes_between_members_as_percent_of_their_mean_size": 2.2}}}, {"quantity": "the mean surface stress, in N/m", "methods_and_checks": ["Single points, in VASP unless another code is named, on r²SCAN+rVV10 structures that the learned potential PET-MAD searched, at 0 K with static nuclei. One-shot HSE06 is HSE06's energy and levels on r²SCAN+rVV10's orbitals, without self-consistency. It hasn't been checked against measurements. A search with twice the effort, from another seed, found a lower form, by over 0.02 J/m², in 0 of 40 bare films that keep their phase. The largest gain was 0.00 J/m², or 0% of their mean surface energy. The records give the forms so found, but a film with no such start may have missed as much."], "members": [{"member": "Al2O3", "r²SCAN+rVV10": -4.47}, {"member": "Ga2O3", "r²SCAN+rVV10": -2.97}]}]}